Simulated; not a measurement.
{"formula": "HfZrPdCu", "space_group": "Amm2", "property": "orbital make-up of the electronic states", "method": {"name": "r²SCAN, with Löwdin's projections of the states", "program": "our DFT code", "known_error": "In our tests on 61 crystals, our DFT code and VASP agreed within 0.05 eV on a centre and 1 point on a share nine times in ten, but another choice of orbitals often changes a share by 10 to 60% of itself, and typically moves a centre by 0.1 eV, or by 0.3 for an early metal's d and 0.7 for a metal's p."}, "notes": ["Our DFT code projects the states on free atoms' orbitals, made orthogonal by Löwdin's method, and our own script averages over energy, so counts and shares are approximate.", "A shell's centre is the mean energy of the middle 80% of its filled states, over all its element's atoms, and its marks are the means around their 10% and 90% points. Its count includes its share of the bonds, so a formally empty shell has one too.", "Energies are from the Fermi level, and states are counted down to −12 eV, or −17 for Hf 5d and Zr 4d. A shell may have gaps between its marks, so its centre is a mean and needn't be a level. Weight in a distant band can pull a mark far out, and the centre too.", "Densities of states are of both spins, and are converged to about 5%, except beside narrow peaks and in dips. Those at the Fermi level are averaged over about 0.1 eV, so beside a steep edge they take in its tail.", "The rest of the states lies in shells that aren't named, such as most elements' outer s, or in no orbital, as between the atoms. Most metals' empty p shells aren't projected on, so their neighbours' counts and shares take in part of that weight.", "These states are calculated without spin–orbit coupling, which would split Hf 5d."], "caution": "The crystal's structure or ground state is in some doubt; see the notes after the results.", "values": {"filled_shells": {"Hf 5d": {"electrons_per_atom": 3.0, "centre_eV": -2.32, "lower_mark_eV": -5.0, "upper_mark_eV": -0.3}, "Zr 4d": {"electrons_per_atom": 3.1, "centre_eV": -2.09, "lower_mark_eV": -4.9, "upper_mark_eV": -0.3}, "Pd 4d": {"electrons_per_atom": 9.1, "centre_eV": -4.26, "lower_mark_eV": -5.2, "upper_mark_eV": -2.9}, "Cu 3d": {"electrons_per_atom": 9.6, "centre_eV": -3.6, "lower_mark_eV": -4.5, "upper_mark_eV": -2.9}}, "states_at_the_fermi_level_per_eV_per_atom": 0.7, "mean_states_per_eV_per_atom_in_ranges_from_the_fermi_level": {"−1.5 to 0 eV": 0.7, "−0.3 to 0 eV": 0.77, "0 to 0.3 eV": 0.9, "0 to 1.5 eV": 0.88}, "shares_at_the_fermi_level_percent": {"Zr 4d": 40, "Hf 5d": 31, "Pd 4d": 6, "Cu 3d": 5, "the rest": 18}, "states_at_the_fermi_level_per_eV_per_atom_of_its_element": {"Hf 5d": 0.86, "Zr 4d": 1.13, "Pd 4d": 0.16, "Cu 3d": 0.13}}, "structure": {"cell": {"a": 4.252, "b": 3.309, "c": 10.257}, "sites": [["Hf", "2a", 0, 0, 0], ["Zr", "2b", 0.5, 0, 0.2902], ["Pd", "2b", 0.5, 0, 0.5652], ["Cu", "2a", 0, 0, 0.7271]], "relaxed_in": "r²SCAN", "starting_structure": "a calculated one from the Alexandria database"}, "ground_state": {"method": "r²SCAN", "program": "our DFT code", "energy_above_hull_meV_per_atom": 45, "magnetic_order": "antiferromagnetic", "kind_of_order_is_decided_in_this_method": false}, "notes_on_the_results": {"notes": ["Within 1.5 eV of the Fermi level the density of states, per eV and atom and averaged over about 0.1 eV, is highest (1.02) at +0.80 eV. Within 1.5 eV of the Fermi level it is lowest (0.55) at the lower end of that range.", "The remaining notes are on the crystal's structure and ground state.", "The magnetic order is undecided, since the lowest states are too close to rank with confidence. DFT often gives a metal weak moments that the real one lacks, so this one's may not be real."]}, "run_times": {"this_property": ["Our DFT code, r²SCAN single point with density of states (8 atoms, 352 k-points, 2,240-point k-mesh for the density of states, spin-polarised): 3.7 min on 16 vCPUs (Intel Xeon)."]}}